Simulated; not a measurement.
{"formula": "Tl3HoSc2Se6", "space_group": "C2/m", "property": "band gap", "method": {"name": "HSE06, without phonons or spin–orbit coupling, but for the values that name the coupling", "program": "our DFT code", "known_error": "In our tests on six semiconductors with 4f electrons in the core, HSE06's gap was narrower than the measured one, mostly an edge of absorption, by 0.35 eV on average and by up to 0.6."}, "notes": ["Real 4f levels can lie within the gap, and absorb light below it.", "Coordinates of k are in the reciprocal axes of the conventional cell.", "The remaining notes are on the crystal's structure and ground state.", "Ho is calculated as trivalent, with its 4f electrons held in the core, so their moment and levels are left out. Its PAW file is pslibrary's, regenerated with an added f projector that was set by agreement with VASP.", "The ground state's values with spin–orbit coupling are our DFT code's without it, plus the changes that VASP finds in r²SCAN, since our DFT code can't add it with our PAW files that hold 4f electrons in the core."], "values": {"band_gap_eV": 1.24, "gap_type": "indirect", "valence_top_at": "zone-boundary point k = (0, 0, 0.5)", "conduction_bottom_at": "zone-boundary point k = (0, 1, 0)", "least_direct_gap_eV": 1.8, "least_direct_gap_at": "zone-boundary point k = (0, 0, 0.5)", "band_gap_with_spin_orbit_eV": 1.18, "least_direct_gap_with_spin_orbit_eV": 1.64}, "structure": {"cell": {"a": 6.916, "b": 11.97, "c": 8.013, "beta": 106.7}, "sites": [["Tl", "2a", 0, 0, 0], ["Tl", "4g", 0, 0.3369, 0], ["Ho", "2d", 0, 0.5, 0.5], ["Sc", "4h", 0, 0.1668, 0.5], ["Se", "4i", 0.2211, 0, 0.6967], ["Se", "8j", 0.2388, 0.3277, 0.6999]], "relaxed_in": "r²SCAN+rVV10", "starting_structure": "a calculated one from the Alexandria database"}, "ground_state": {"method": "r²SCAN+rVV10", "program": "our DFT code", "energy_above_hull_meV_per_atom": 4, "band_gap_eV": 0.99, "band_gap_with_spin_orbit_eV": 0.93, "magnetic_order_without_4f_moments": "none"}, "notes_on_the_results": {"notes": ["The gap with spin–orbit coupling is HSE06's, less the 0.06 eV that the coupling takes from the gap in VASP's r²SCAN on this structure. That is only an estimate. The least direct gap with it is estimated in the same way. The coupling can't be added in our DFT code, since our PAW files with 4f electrons in the core are only scalar-relativistic."]}, "run_times": {"this_property": ["Our DFT code, HSE06 single point with band energies (12 atoms, 48 k-points, bands at 3 k-points): 2.6 min on 16 vCPUs (Intel Xeon)."]}}